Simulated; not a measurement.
{"formula": "Hg5Re2O10", "space_group": "P2_1/c", "property": "relaxed structure and formation energy", "method": {"name": "r²SCAN+rVV10", "program": "our DFT code", "known_error": "On layered crystals in our tests, it missed measured formation enthalpies by 0.08 eV per atom and volumes by 1.9% on average. Its competing phases and elements may have used any of our builds. Put on one zero, their energies agreed within 0.13 meV per atom in nine of ten, but about one magnetic run in fifty ended in another state."}, "notes": ["A learned potential took the relaxation's first steps, and DFT finished it. No distortion of lower symmetry was looked for, except any that an order of spins or orbitals brings, so the crystal may be unstable against one.", "The values with spin–orbit coupling rest on a further run, with no atom moved. All the others leave it out. In our tests on six compounds, our DFT code and VASP differed by 0.01 eV per atom on average in the coupling's effect on the formation energy.", "The hull is built from a list of measured and predicted phases of these elements, in the same method. Most of those were relaxed by a learned potential and then loosely by DFT, which in a few left the potential's cell as it was.", "In our tests the cohesive energies of 22 transition metals missed by 0.4 eV per atom on average, and a compound carries its elements' errors in proportion.", "A label such as Hg1 counts that element's sites, in the structure's order.", "The formation energy is relative to solid Hg, hcp Re and O₂ molecules.", "The relaxed crystal is itself among the listed phases, one from the Materials Project.", "The gap in r²SCAN+rVV10 is typically 20 to 30% too narrow, by our tests."], "values": {"formation_energy_eV_per_atom": -1.149, "energy_above_hull_meV_per_atom": 0, "cohesive_energy_eV_per_atom": 3.98, "band_gap_eV": 1.79, "gap_is_direct": false, "least_direct_gap_eV": 2.0, "density_g_per_cm3": 8.77, "volume_Å3_per_atom": 17.1, "magnetic_order": "none", "formation_energy_with_spin_orbit_eV_per_atom": -1.135, "band_gap_with_spin_orbit_eV": 1.79, "least_direct_gap_with_spin_orbit_eV": 2.01, "dimensions_of_bonding": 2, "is_polar": false, "nearest_neighbours_Å": {"Re–O": 1.73, "Hg–O": 2.04}, "neighbours": {"Hg1": "6 O (2 at 2.04, 2 at 2.76 and 2 at 2.80 Å, the nearest two 180° apart)", "Hg2": "3 O (1 at 2.16, 1 at 2.63 and 1 at 2.68 Å) and 1 Hg at 2.57 Å [HgO₃, with angles of 78, 85 and 94°; 1 more O at 2.96 Å]", "Hg3": "4 O (1 at 2.20 and 3 at 2.58 to 2.84 Å) and 1 Hg at 2.57 Å [HgO₄, all to one side, with angles of 77 to 157°; 1 more O at 3.29 Å]", "Re": "4 O (3 at 1.73 and 1 at 1.74 Å) [ReO₄ tetrahedron]", "O1 and O2": "1 Re at 1.73 Å and 1 Hg at 2.63 to 2.80 Å (Re–O–Hg 161 to 169°)", "O3 and O5": "1 Re at 1.73 to 1.74 Å and 2 Hg at 2.58 to 2.84 Å", "O4": "4 Hg (3 at 2.04 to 2.20 and 1 at 2.59 Å)"}, "shortest_distances_of_other_pairs_Å": {"Hg–Re": 3.6, "Re–Re": 3.84}, "lowest_mixture_of_other_formulas": [{"formula": "Hg2ReO5", "space_group": "P-1", "share_of_atoms": 0.941, "formation_energy_eV_per_atom": -1.189, "structure_is_from": "the Materials Project"}, {"formula": "Hg", "share_of_atoms": 0.059}], "energy_above_that_mixture_meV_per_atom": -30}, "structure": {"cell": {"a": 6.46, "b": 11.593, "c": 7.851, "beta": 98.54}, "sites": [["Hg", "2a", 0, 0, 0], ["Hg", "4e", 0.3819, 0.2198, 0.1625], ["Hg", "4e", 0.4917, 0.5874, 0.6983], ["Re", "4e", 0.1081, 0.6544, 0.0272], ["O", "4e", 0.0389, 0.5739, 0.8422], ["O", "4e", 0.1069, 0.1735, 0.3689], ["O", "4e", 0.1886, 0.7106, 0.4695], ["O", "4e", 0.3056, 0.0504, 0.0581], ["O", "4e", 0.3164, 0.5907, 0.1591]], "relaxed_in": "r²SCAN+rVV10", "before_relaxation": {"source": "a calculated one from the Materials Project", "space_group": "P2_1/c", "cell": {"a": 6.525, "b": 11.688, "c": 8.072, "beta": 99.02}, "sites": [["Hg", "2a", 0, 0, 0], ["Hg", "4e", 0.3778, 0.2183, 0.1714], ["Hg", "4e", 0.4961, 0.5885, 0.6919], ["Re", "4e", 0.1116, 0.6552, 0.0226], ["O", "4e", 0.0435, 0.5746, 0.841], ["O", "4e", 0.1043, 0.1756, 0.3787], ["O", "4e", 0.195, 0.7102, 0.4669], ["O", "4e", 0.3054, 0.0507, 0.0602], ["O", "4e", 0.3168, 0.5904, 0.155]]}}, "notes_on_the_results": {"notes": ["Through its 6 O, Hg1 shares edges with 2 Hg, and corners with 4 Hg (Hg–O–Hg 117 to 120°) and 4 Re. Through its 3 O, Hg2 shares an edge with 1 Hg, and corners with 2 Hg (Hg–O–Hg 92 to 120°) and 2 Re. Through its 4 O, Hg3 shares edges with 3 Hg, and corners with 2 Hg (Hg–O–Hg 92 to 117°) and 2 Re. Through its 4 O, Re shares corners with 6 Hg.", "The strongest bonds, judged by their lengths, form layers and separate ReO₄ groups, and the shortest contact between those is Hg–O at 2.58 Å.", "Another structure of this formula, one from the Materials Project in space group P2_1/c too but with its atoms arranged differently, lies 10 meV per atom above the crystal.", "No moments survive from a start with parallel spins.", "The band gap is indirect, from the zone-boundary point k = (0.5, 0, 0) to Γ. The least direct gap lies at a point near k = (0.01, 0, −0.1). Here k is in the reciprocal axes of the conventional cell."]}, "run_times": {"relaxation_and_ground_state": ["The learned potential PET-MAD, first guess at the structure, which DFT may not use (34 atoms): 11 s on 4 vCPUs (AMD EPYC).", "Our DFT code, r²SCAN+rVV10 single point (34 atoms, 20 k-points, spin-polarised): 16 s on 16 vCPUs (AMD EPYC).", "Our DFT code, r²SCAN+rVV10 single point (34 atoms, 12 k-points): 17 s on 4 vCPUs (AMD EPYC).", "Our DFT code, r²SCAN+rVV10 relaxation, 2 runs (34 atoms): 23 s (72 k-points, 2 steps) and 28 s (20 k-points, 9 steps) on 16 vCPUs (AMD EPYC).", "Our DFT code, r²SCAN+rVV10 single point with band energies, 3 runs (34 atoms, 18 k-points): from 10 s (bands at 10 k-points) to 32 s (bands at 75 k-points) on 16 vCPUs (AMD EPYC), summing to 55 s.", "Our DFT code, r²SCAN+rVV10+SOC single point with band energies (34 atoms, 12 k-points, bands at 15 k-points): 40 s on 16 vCPUs (AMD EPYC).", "Together these used 45 vCPU-minutes."]}}